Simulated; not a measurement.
{"formula": "Pt2Ag2Au5", "space_group": "P-1", "property": "electric field gradients and quadrupole couplings", "method": {"name": "r²SCAN", "program": "dft", "known_error": "These runs use's own PAW data, which differ from the ground state's."}, "notes": ["The gradients are for atoms at rest. Vzz is the tensor's principal value of largest size. A coupling is the size of eQVzz/h, for the isotope's tabulated quadrupole moment Q (Stone, IAEA, INDC(NDS)-0833, 2021). A site's number counts its element's sites in the structure's order.", "Spin–orbit coupling is left out, which can move the gradients at and beside Pt and Au. In our tests it moved some heavy elements' by next to nothing, and Bi's in Bi₂Se₃ by over half.", "We haven't compared a gradient at Pt with measurement, so the known error doesn't cover it."], "caution": "Some of these results are doubtful; see the notes after them.", "values": {"sites": {"Pt": {"Vzz_1e21_V_per_m2": 2.12, "asymmetry": 0.16}, "Ag": {"Vzz_1e21_V_per_m2": -1.15, "asymmetry": 0.68}, "Au1": {"Vzz_1e21_V_per_m2": 10.1, "asymmetry": 0.1, "Vzz_axis": "at 28° to its shortest bond (to Ag)", "isotope": "197Au", "quadrupole_coupling_size_MHz": 134, "highest_NQR_line_MHz": 67.2}, "Au2": {"Vzz_1e21_V_per_m2": -5.28, "asymmetry": 0.45, "Vzz_axis": "at 75° to its shortest bond (to Ag)", "isotope": "197Au", "quadrupole_coupling_size_MHz": 69.8, "highest_NQR_line_MHz": 36.1}, "Au3": {"Vzz_1e21_V_per_m2": -6.14, "asymmetry": 0.83, "Vzz_axis": "at 23° to its shortest bond (to Pt)", "isotope": "197Au", "quadrupole_coupling_size_MHz": 81.2, "highest_NQR_line_MHz": 45.1}}}, "structure": {"cell": {"a": 4.969, "b": 4.976, "c": 7.615, "alpha": 71.56, "beta": 71.15, "gamma": 60.06}, "sites": [["Pt", "2i", 0.337, 0.331, 0.9986], ["Ag", "2i", 0.11, 0.7766, 0.6687], ["Au", "1a", 0, 0, 0], ["Au", "2i", 0.2244, 0.5501, 0.3317], ["Au", "2i", 0.4476, 0.1129, 0.6671]], "relaxed_in": "r²SCAN", "starting_structure": "a calculated one from the Alexandria database"}, "ground_state": {"method": "r²SCAN", "program": "dft", "energy_above_hull_meV_per_atom": 19, "magnetic_order": "none"}, "notes_on_the_results": {"notes": ["By Löwdin's projections in the DFT code, Au1's d orbitals hold 9.71 electrons, and dxy + dx²−y² − (dxz + dyz)/2 − dz² is −0.04, with z along the axis of Vzz; Au2's d orbitals hold 9.77 electrons, and dxy + dx²−y² − (dxz + dyz)/2 − dz² is +0.01, with z along the axis of Vzz; Au3's d orbitals hold 9.77 electrons, and dxy + dx²−y² − (dxz + dyz)/2 − dz² is +0.02, with z along the axis of Vzz. These counts move charge from anions to cations, so they compare only between sites with like neighbours, and to about 0.03 electron. A positive imbalance makes Vzz more positive, but uneven p orbitals, which aren't counted, often outweigh it.", "The gradient at Pt is what is left of large parts that cancel.", "The gradient at Au1, Au2 and Au3 is less sure than the known error says. Those of linear gold(I) were 11 to 38% too small, and those of square-planar gold(III) up to 1.9 mm/s off, most of all where the measured one is near zero.", "At Pt and Ag, a coarser mesh of k-points may change the gradient by up to a quarter, or by 0.04 × 10²¹ V/m² where it is small.", "Where the asymmetry is near 1, Vzz's sign and axis say little."]}, "run_times": {"this_property": ["r²SCAN single point with electric field gradients (9 atoms, 2,916 k-points): 3.7 min on 16 vCPUs (Intel Xeon).", "r²SCAN single point with electric field gradients on a coarser k-mesh as a check (9 atoms, 1,372 k-points): 36 s on 16 vCPUs (Intel Xeon).", "r²SCAN single point (9 atoms, 600 k-points): 33 s on 16 vCPUs (AMD EPYC).", "Together these used 78 vCPU-minutes."]}}